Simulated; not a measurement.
{"material": "amorphous SiO₂/largely crystalline HfO₂ with an oxide layer of 50% Ta and 50% Y, at 3.6×10¹⁴ cations/cm²", "family": "thinner and thicker dipole layers between amorphous silica and largely crystalline hafnia", "design": {"dopant": "Y", "codopant": "Ta", "share": 50, "cations": 4}, "added_cations_1e14_per_cm2": {"Ta": 1.81, "Y": 1.81}, "method": "Learned potentials made this structure. NEP89 quenched the two films, and PET-MAD relaxed them, and then, with every mass set to 25 u, melted the middle of the stack at 5000 K, held it at 3200 K for 4.5 ps, cooled it to 1400 K in 9 ps and then to 100 K, and relaxed it. r²SCAN at 500 eV (PAW, Γ point, dipole correction) then relaxed it for up to 12 steps, towards 0.12 eV/Å. Atoms tagged 0 stayed where the potentials put them, and those tagged 2 moved as one body. The undoped stacks' and crystalline oxides' values were calculated beforehand in the DFT code, with the same PAW files. A threshold shift is the vacuum step of a blank, which is the same stack with a layer of HfO₂, less this stack's. The blank's layer has as many cations as this one. What HSE06 adds to the blank is taken from a blank with eight. No cell was tested for whether bonds still join the silica to the hafnia.", "check_against_measurements": "At this dose the method failed its check. With La, Al and Y, mean shifts from the blank were 0.165 V off, where predicting no shift gives 0.166, though the three came out in the measured order. From the stack with no layer, which wasn't the check's zero, they were 0.05 V off. The measured values were interpolated or scaled from other doses, and the other elements and quantities are unchecked at this one. Measured with Ta alone, in other stacks: about +0.1 V from a cap of unknown dose (Sato et al., VLSI Symposium 2008). Measured with Y alone, in other stacks: −0.14 V for 0.1 nm of its oxide, and −0.22 V for 0.7 nm (Zheng et al., IEEE Transactions on Electron Devices, 2022).", "limits": "There is no silicon channel, gate metal or fixed charge, and the layer was put at the interface by hand. The potentials have no explicit long-range electrostatics. PET-MAD's energies favour large dipoles more than r²SCAN's do, so it probably exaggerates differences between layers. The slab's free faces can set its gap. The melt's height is fixed by an assumed volume for each oxide, which the added thickness mostly repeats.", "note": "This is one small glass. Its step scatters from glass to glass by 0.6 to 1.2 V, depending on the layer, so only the mean of many is a prediction. A state's shares are as the DFT code divides it among the atoms, and another division would give other shares.", "zero_of_the_shifts": "The blank only adds HfO₂ to HfO₂, which should shift nothing, yet its vacuum step lies 0.21 ± 0.05 V from that of the stack with no layer, for an unknown cause. So the zero of these shifts is unsure by about that much, and those from the blank were mostly more negative than the measured ones. This layer's mean shift is negative from the blank and positive from the stack with no layer, so the calculation doesn't show which way it moves a threshold.", "threshold_shift_of_all_cells_V": {"mean": -0.13, "standard_error": 0.082, "cells": 127, "mean_from_the_stack_with_no_layer": 0.084}, "r2SCAN": {"vacuum_step_hafnia_less_silica_eV": -0.53, "slab_gap_eV": 4.303, "highest_filled_state_shares": {"O": 0.95, "Si": 0.0, "Hf": 0.05, "Ta": 0.0, "Y": 0.0}, "lowest_empty_state_shares": {"O": 0.41, "Si": 0.02, "Hf": 0.07, "Ta": 0.46, "Y": 0.03}, "threshold_shift_V": -1.349, "largest_force_left_eV_per_angstrom": 0.194, "dopants": {"Ta": {"effective_coordination_number": 5.79, "oxygen_bond_angstrom": 1.98, "share_of_its_oxygens_on_Si": 0.5, "share_of_its_oxygens_on_Hf": 0.4}, "Y": {"effective_coordination_number": 5.08, "oxygen_bond_angstrom": 2.266, "share_of_its_oxygens_on_Si": 0.64, "share_of_its_oxygens_on_Hf": 0.45}}, "Si_O_Si_bridges": 39, "oxygens_on_one_Si": 17, "O_O_bonds": 0}, "structure_from_the_learned_potentials": {"cell_angstrom": [10.5, 10.5, 28.0], "elements": "O Si Si O O Si Si O O Si O O O O O O Si Si O O O O O Si O O O O O Si O O Si Si Si O O O O O Si O Si O O Si O Si O O O O O O Si Si Si O Si O Si O O O O O Si Si Si O O O O O Hf O O O O O Hf O Hf O Hf O O O O Hf O O O O O Hf O Hf Hf O Hf O O Hf Hf O O O O Hf O O Hf O O Hf Hf O Hf Hf O Hf Hf O O O Hf O O O O Hf O Hf O O Hf Hf O O O O O O O Ta Y O O O O Ta Y O O O", "tags": "100010010110110111110011000011111010011100101100100110011100101100100111222212212121221211222221122221211212112212211212111111212112211222111111111111111111", "positions_angstrom": [[1.826, 4.628, 10.244], [0.858, 0.258, 6.636], [0.683, 7.931, 6.288], [0.767, 7.976, 7.918], [3.583, 3.405, 18.119], [5.648, 7.048, 6.543], [1.409, 3.101, 6.701], [3.67, 0.052, 17.955], [6.904, 7.275, 5.491], [3.253, 1.348, 11.961], [0.029, 8.734, 12.501], [8.52, 2.298, 8.164], [4.814, 1.422, 11.666], [6.674, 10.335, 12.7], [2.857, 6.079, 8.008], [2.471, 7.985, 12.924], [1.189, 4.614, 11.932], [7.149, 2.718, 14.375], [0.821, 1.566, 14.878], [1.55, 6.446, 14.65], [10.346, 3.455, 6.443], [1.143, 9.414, 5.754], [2.573, 10.41, 11.932], [9.618, 9.382, 11.391], [4.306, 6.373, 5.887], [8.108, 4.556, 6.942], [7.948, 8.412, 7.575], [8.141, 2.042, 5.691], [9.306, 0.414, 11.881], [7.789, 2.666, 9.604], [8.471, 8.2, 11.245], [1.982, 8.64, 10.142], [4.905, 7.076, 11.515], [8.178, 8.204, 5.954], [6.386, 1.144, 11.838], [1.36, 10.481, 8.159], [1.685, 6.778, 5.76], [2.55, 2.038, 10.658], [6.668, 8.897, 9.562], [2.571, 4.862, 12.72], [8.206, 0.493, 6.244], [6.148, 6.028, 7.691], [7.402, 5.754, 15.252], [6.993, 0.261, 7.339], [2.954, 2.017, 13.379], [2.762, 8.865, 11.578], [1.627, 2.932, 8.288], [8.802, 3.104, 6.767], [10.079, 9.554, 9.83], [5.395, 8.51, 7.272], [6.852, 3.969, 9.193], [8.891, 3.096, 10.694], [3.884, 6.306, 10.497], [9.749, 0.4, 6.758], [2.838, 5.842, 6.414], [2.48, 3.162, 9.592], [7.478, 7.554, 10.145], [6.377, 6.769, 11.012], [6.639, 9.308, 8.008], [1.596, 1.596, 6.068], [2.413, 1.349, 14.768], [2.412, 4.269, 6.128], [4.367, 8.591, 11.357], [6.957, 1.436, 10.303], [9.667, 7.594, 5.765], [8.064, 9.692, 5.249], [3.208, 5.421, 9.424], [0.899, 9.18, 9.009], [7.376, 5.182, 8.259], [8.117, 6.343, 9.205], [0.648, 3.127, 12.207], [3.851, 3.938, 9.183], [4.553, 6.66, 20.939], [4.223, 8.409, 22.75], [3.075, 10.159, 22.324], [7.032, 4.91, 22.704], [7.589, 7.147, 14.412], [9.476, 8.412, 22.747], [7.075, 10.163, 20.744], [8.323, 7.904, 17.701], [0.411, 1.41, 21.218], [3.395, 1.821, 15.945], [5.668, 4.909, 21.226], [5.698, 8.065, 18.86], [3.078, 3.159, 22.322], [1.78, 4.915, 22.7], [2.607, 10.213, 14.666], [7.081, 6.654, 20.742], [8.971, 5.372, 15.588], [9.799, 1.429, 16.197], [4.551, 3.16, 20.931], [4.549, 10.162, 20.94], [9.802, 6.663, 20.934], [1.778, 1.41, 22.69], [9.475, 4.915, 22.751], [1.851, 10.089, 18.644], [3.049, 8.437, 19.174], [8.331, 6.66, 22.327], [5.666, 1.412, 21.229], [9.473, 1.405, 22.746], [8.329, 3.161, 22.332], [8.425, 4.986, 18.594], [1.825, 3.164, 20.738], [1.762, 3.148, 18.613], [4.684, 4.766, 17.205], [7.081, 3.16, 20.746], [0.596, 3.263, 16.98], [9.801, 3.164, 20.942], [1.048, 1.409, 19.183], [9.901, 4.855, 17.29], [9.795, 10.16, 20.929], [7.034, 8.409, 22.696], [9.983, 8.682, 17.04], [1.825, 10.157, 20.737], [1.83, 6.659, 20.738], [7.127, 6.667, 18.594], [7.139, 3.147, 18.598], [4.22, 1.414, 22.75], [4.27, 8.52, 17.507], [3.077, 6.659, 22.325], [2.064, 8.581, 16.92], [5.047, 1.276, 16.962], [1.816, 6.898, 18.608], [5.511, 9.813, 16.396], [0.869, 4.939, 19.045], [8.792, 2.427, 14.47], [0.416, 4.914, 21.223], [6.87, 4.327, 14.555], [1.782, 8.412, 22.694], [3.972, 4.758, 15.314], [0.456, 8.498, 19.044], [8.329, 10.159, 22.326], [7.032, 1.414, 22.705], [9.404, 2.265, 12.406], [8.666, 2.545, 17.464], [4.222, 4.905, 22.745], [0.415, 8.413, 21.219], [5.664, 8.411, 21.226], [0.124, 8.476, 15.138], [5.935, 1.545, 18.909], [0.279, 6.654, 17.247], [6.454, 6.007, 16.605], [0.042, 5.669, 12.104], [3.804, 7.632, 15.297], [7.088, 2.422, 12.71], [3.332, 5.958, 14.1], [6.946, 9.667, 14.764], [3.559, 6.387, 17.723], [5.972, 3.208, 16.967], [0.317, 0.03, 17.29], [8.72, 10.208, 15.898], [2.056, 8.448, 14.919], [9.872, 7.003, 13.609], [6.356, 1.517, 15.123], [5.864, 4.915, 19.03], [4.813, 6.449, 12.983]]}, "structure_after_r2SCAN": {"cell_angstrom": [10.5, 10.5, 28.0], "elements": "O Si Si O O Si Si O O Si O O O O O O Si Si O O O O O Si O O O O O Si O O Si Si Si O O O O O Si O Si O O Si O Si O O O O O O Si Si Si O Si O Si O O O O O Si Si Si O O O O O Hf O O O O O Hf O Hf O Hf O O O O Hf O O O O O Hf O Hf Hf O Hf O O Hf Hf O O O O Hf O O Hf O O Hf Hf O Hf Hf O Hf Hf O O O Hf O O O O Hf O Hf O O Hf Hf O O O O O O O Ta Y O O O O Ta Y O O O", "tags": "100010010110110111110011000011111010011100101100100110011100101100100111222212212121221211222221122221211212112212211212111111212112211222111111111111111111", "positions_angstrom": [[1.702, 4.779, 10.126], [0.858, 0.258, 6.636], [0.683, 7.931, 6.288], [0.767, 7.976, 7.918], [3.067, 3.613, 17.81], [5.648, 7.048, 6.543], [1.409, 3.101, 6.701], [3.108, 0.344, 17.636], [6.904, 7.275, 5.491], [3.104, 1.458, 11.84], [0.088, 8.807, 12.589], [8.52, 2.298, 8.164], [4.638, 1.662, 11.482], [6.449, 10.497, 12.553], [2.857, 6.079, 8.008], [2.41, 8.084, 12.747], [0.9, 4.878, 11.755], [6.685, 2.994, 14.12], [0.218, 1.899, 14.366], [1.005, 6.703, 14.322], [10.346, 3.455, 6.443], [1.143, 9.414, 5.754], [2.611, 10.456, 11.781], [9.663, 9.477, 11.47], [4.306, 6.373, 5.887], [8.108, 4.556, 6.942], [7.948, 8.412, 7.575], [8.141, 2.042, 5.691], [9.274, 0.464, 11.972], [7.769, 2.656, 9.589], [8.52, 8.253, 11.317], [2.053, 8.633, 10.039], [4.924, 7.112, 11.518], [8.178, 8.204, 5.954], [6.201, 1.299, 11.68], [1.36, 10.481, 8.159], [1.685, 6.778, 5.76], [2.253, 2.096, 10.62], [6.713, 8.894, 9.569], [2.273, 5.218, 12.506], [8.206, 0.493, 6.244], [6.148, 6.028, 7.691], [6.836, 6.018, 14.95], [6.993, 0.261, 7.339], [2.661, 2.156, 13.192], [2.833, 8.924, 11.442], [1.627, 2.932, 8.288], [8.802, 3.104, 6.767], [10.137, 9.58, 9.911], [5.395, 8.51, 7.272], [6.852, 3.969, 9.193], [8.842, 3.018, 10.71], [3.982, 6.358, 10.422], [9.749, 0.4, 6.758], [2.838, 5.842, 6.414], [2.366, 3.263, 9.615], [7.513, 7.574, 10.198], [6.444, 6.817, 11.139], [6.639, 9.308, 8.008], [1.596, 1.596, 6.068], [1.833, 1.585, 14.473], [2.412, 4.269, 6.128], [4.432, 8.638, 11.292], [6.847, 1.437, 10.168], [9.667, 7.594, 5.765], [8.064, 9.692, 5.249], [3.188, 5.47, 9.442], [0.899, 9.18, 9.009], [7.376, 5.182, 8.259], [8.097, 6.354, 9.235], [0.434, 3.404, 12.135], [3.794, 3.962, 9.297], [3.964, 7.02, 20.608], [3.634, 8.769, 22.419], [2.485, 10.52, 21.993], [6.442, 5.27, 22.373], [7.072, 7.412, 14.135], [8.887, 8.772, 22.416], [6.485, 10.523, 20.413], [7.679, 8.291, 17.324], [-0.179, 1.77, 20.887], [2.691, 2.064, 15.732], [5.078, 5.269, 20.894], [5.072, 8.357, 18.464], [2.488, 3.519, 21.991], [1.19, 5.275, 22.369], [1.887, 10.456, 14.376], [6.491, 7.014, 20.411], [8.42, 5.628, 15.273], [9.314, 1.813, 16.0], [3.961, 3.52, 20.6], [3.96, 10.522, 20.608], [9.212, 7.023, 20.603], [1.189, 1.77, 22.359], [8.886, 5.275, 22.42], [1.294, 10.425, 18.325], [2.434, 8.752, 18.803], [7.741, 7.02, 21.996], [5.076, 1.772, 20.898], [8.884, 1.766, 22.415], [7.74, 3.521, 22.001], [7.831, 5.345, 18.282], [1.236, 3.524, 20.407], [1.222, 3.467, 18.289], [4.118, 5.065, 16.977], [6.491, 3.52, 20.415], [0.09, 3.578, 16.62], [9.212, 3.524, 20.611], [0.444, 1.762, 18.838], [9.319, 5.137, 17.016], [9.206, 10.52, 20.598], [6.445, 8.769, 22.365], [9.405, 9.029, 16.776], [1.236, 10.517, 20.406], [1.24, 7.019, 20.406], [6.543, 7.027, 18.259], [6.576, 3.49, 18.3], [3.63, 1.774, 22.419], [3.638, 8.836, 17.117], [2.488, 7.019, 21.994], [1.384, 8.824, 16.551], [4.461, 1.607, 16.669], [1.196, 7.218, 18.268], [4.927, 10.148, 16.081], [0.284, 5.239, 18.708], [8.325, 2.78, 14.372], [-0.173, 5.274, 20.892], [6.35, 4.595, 14.227], [1.193, 8.772, 22.363], [3.418, 5.02, 15.103], [-0.147, 8.872, 18.725], [7.739, 10.519, 21.995], [6.442, 1.774, 22.374], [9.33, 2.348, 12.527], [8.192, 2.924, 17.265], [3.632, 5.266, 22.414], [-0.175, 8.773, 20.888], [5.074, 8.771, 20.895], [-0.621, 8.643, 14.886], [5.368, 1.878, 18.589], [-0.395, 6.964, 16.984], [5.893, 6.291, 16.288], [-0.292, 5.9, 11.801], [3.192, 7.956, 15.102], [6.858, 2.602, 12.495], [2.941, 6.324, 13.917], [6.507, 9.868, 14.621], [2.909, 6.617, 17.45], [5.444, 3.534, 16.661], [-0.117, 0.372, 16.892], [8.191, 10.62, 15.725], [1.309, 8.681, 14.511], [9.323, 7.041, 13.404], [5.816, 1.833, 14.834], [5.292, 5.256, 18.726], [4.622, 6.539, 12.978]]}, "run_times": ["melt and quench of 2 cells with the learned potential PET-MAD, 64 runs (156 atoms): 2,221 to 5,518 s each on 4 vCPUs (AMD EPYC, Intel Xeon).", "r²SCAN relaxation, 127 runs (156 atoms): 96 to 543 s each on 16 vCPUs (AMD EPYC, Intel Xeon).", "HSE06 single point, 4 runs (156 atoms): 345 to 803 s each on 16 vCPUs (AMD EPYC, Intel Xeon)."]}